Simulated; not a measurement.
{"molecule": "MgCl(NEtMe)", "what": "The cross section and rate for the ionisation of chloro(ethylmethylamido)magnesium by electrons, with its polarisability, in the gas", "formula": "C3H8ClMgN", "ligands": {"NEtMe": "ethylmethylamido"}, "about": "Each species is calculated as one molecule in vacuum, in its lowest form found. Molecules are chosen to fill series, and some have never been made.", "series": ["The ions of MCl(NEtMe), in the gas", "The ions of Mg(NEtMe)X, in the gas", "The ions of MgClX, in the gas", "The ions of MgCl₂₋ₙ(NEtMe)ₙ, in the gas"], "method": {"structure": "The lowest form found of the neutral, a singlet, from starts that the learned potential OrbMol-v2 proposed. It was relaxed in ωB97X-D3(BJ), in PySCF.", "cross_section": "The binary-encounter-Bethe (BEB) model of Kim and Rudd (Phys. Rev. A 50, 3954), a formula with no fitted constant, on the binding and kinetic energies of Hartree–Fock orbitals from PySCF 2.15.1. Those are in def2-TZVP. The level with the largest share (99%) of the orbital that ωB97X-D3(BJ)'s ion lacks is moved to ωB97M-V's vertical ionisation energy, as is any that lies above that, and the others keep Hartree–Fock's energies, which are often too deep. The rates depend strongly on those levels, so they're rougher than the peak. It's the total over all the ions that a collision gives, but leaves out excitation followed by autoionisation. Orbitals of like energies are listed together. Atoms beyond Ne have that basis uncontracted, and SBKJC core potentials, after Huo and Kim (Chem. Phys. Lett. 319, 576). Ionisation from those cores is left out.", "on_G₀W₀'s_levels": "The same sum, on ωB97X-D3(BJ)'s orbitals in that basis, with their binding energies from PySCF's G₀W₀ (density-fitted, by analytic continuation), and with no level moved. Each estimates a band of the photoelectron spectrum, without spin–orbit coupling, though beyond about 20 eV a real band often breaks up into satellites. Levels that DFT puts deeper than 40 eV only keep DFT's energies, and are marked so. A level's make-up is Löwdin's, in the free atoms' orbitals.", "dipole_and_polarisability": "ωB97M-V without its VV10 term, in PySCF, with all electrons in x2c-TZVPPall and diffuse functions. The polarisability is the electronic part alone, from the dipole in small static fields."}, "checks_against_measurements": ["On 13 measured peak cross sections of main-group molecules (etchants, CO2 and halides of Si, Ga, Ge and Sn), BEB on Hartree–Fock's levels is off by a mean of 1.54 Å² (20.6%), and it misses the limits that were set beforehand (20% in values, 50% in their differences, and 85% of those with the right sign). Its mean signed error is -9.8%, and its largest is 3.71 Å². Its differences between related molecules are 38% off, and 10 of the 11 that are clearly not zero have the right sign. On those 13, BEB on G₀W₀'s levels is off by 22.7%, and misses the limits too. On 7 more (alcohols, oxides of nitrogen and C2H2), which are too few to judge, the two are off by 12.5% and 20.6%, or 16.1% and 19.5% with a rough value for SiMe4.", "The rates, and the cross sections away from the peak, aren't checked.", "On 240 measured photoelectron bands up to 20 eV, of 50 small closed-shell molecules with no metal (matched in order), G₀W₀ is off by a mean of 0.24 eV (1.6%) and at most 1.0 eV, which passes the limit of 3% that was set beforehand. On 58 measured first bands of closed shells, many with heavy atoms, G₀W₀ is off by a mean of 0.15 eV (1.3%) and at most 0.5 eV, which passes the limit of 3% that was set beforehand. Radicals' aren't checked.", "On 16 measured polarisabilities (of hydrides, halides, three metallocenes and OsO4), ωB97M-V is off by a mean of 0.31 Å³ (3.6%), which passes the limit of 6% that was set beforehand, as do its trends. It had no case like this one, so this counts as unchecked."], "vertical_ionisation_energy_eV": {"ωB97M-V": 7.72, "PBE0-D3(BJ)": 7.58, "r²SCAN-D4": 7.52, "B2GP-PLYP-D3(BJ)": 7.73, "CCSD(T)": 7.82}, "Hartree–Fock_orbitals_[binding_eV,kinetic_eV,electrons]": [[8.8, 38.5, 2, "moved to the ionisation energy"], [11.8, 22.1, 4], [11.8, 36.3, 2], [13.0, 22.4, 2], [13.4, 38.2, 2], [13.7, 28.4, 2], [14.7, 30.9, 2], [15.4, 26.5, 2], [16.2, 29.1, 2], [17.0, 29.9, 2], [17.5, 24.0, 2], [21.7, 36.3, 2], [24.1, 37.4, 2], [27.7, 36.9, 2], [28.0, 14.4, 2], [31.7, 44.7, 2], [306.0, 436.0, 6], [421.8, 601.9, 2]], "BEB_cross_section_Å²": {"8 eV": 0.0576, "10 eV": 0.502, "12 eV": 0.971, "15 eV": 2.72, "20 eV": 6.35, "30 eV": 11.4, "50 eV": 15.5, "70 eV": 16.2, "100 eV": 15.6, "200 eV": 12.1, "500 eV": 7.01, "1000 eV": 4.22}, "its_peak": {"eV": 70, "Å²": 16.2}, "BEB_rate_coefficient_for_Maxwellian_electrons_m³_per_s": {"kT = 2 eV": {"value": 6.6e-16, "with_the_methods'_highest_and_lowest_ionisation_energies": [6.3e-16, 7.3e-16]}, "kT = 3 eV": {"value": 4.2e-15, "with_the_methods'_highest_and_lowest_ionisation_energies": [4.1e-15, 4.5e-15]}, "kT = 5 eV": {"value": 2.4e-14, "with_the_methods'_highest_and_lowest_ionisation_energies": [2.4e-14, 2.5e-14]}, "kT = 10 eV": {"value": 1.2e-13, "with_the_methods'_highest_and_lowest_ionisation_energies": [1.2e-13, 1.2e-13]}}, "on_G₀W₀'s_levels": {"G₀W₀_levels_[binding_eV,kinetic_eV,electrons,make-up]": [[8.0, 39.1, 2, "76% N 2p"], [11.0, 38.2, 2, "48% N 2p"], [11.3, 21.8, 4, "98% Cl 3p"], [12.4, 22.5, 2, "79% Cl 3p"], [12.6, 38.8, 2, "60% C 2p"], [13.1, 29.1, 2, "53% C 2p, 45% H 1s"], [13.9, 31.7, 2, "53% C 2p, 34% H 1s"], [14.5, 26.9, 2, "54% C 2p, 33% H 1s"], [15.1, 29.7, 2, "57% C 2p"], [15.9, 30.6, 2, "57% C 2p, 22% H 1s"], [16.3, 24.4, 2, "61% C 2p, 28% H 1s"], [19.5, 37.1, 2, "31% C 2p, 28% H 1s"], [21.5, 38.5, 2, "41% C 2s, 33% H 1s"], [23.8, 14.7, 2, "94% Cl 3s"], [24.4, 37.8, 2, "49% C 2s, 26% H 1s"], [27.1, 45.1, 2, "37% N 2s, 34% C 2s"], [280.1, 435.5, 6, "99% C 1s", "DFT's"], [390.8, 601.4, 2, "100% N 1s", "DFT's"]], "BEB_cross_section_Å²": {"8 eV": 0.00335, "10 eV": 0.408, "12 eV": 1.06, "15 eV": 3.17, "20 eV": 7.26, "30 eV": 12.9, "50 eV": 17.1, "70 eV": 17.7, "100 eV": 17.0, "200 eV": 13.1, "500 eV": 7.53, "1000 eV": 4.52}, "its_peak": {"eV": 68, "Å²": 17.7}, "BEB_rate_coefficient_for_Maxwellian_electrons_m³_per_s": {"kT = 2 eV": 6.6e-16, "kT = 3 eV": 4.6e-15, "kT = 5 eV": 2.7e-14, "kT = 10 eV": 1.3e-13}, "agreement": "Its first level, at 7.98 eV, is 3% above ωB97M-V's vertical ionisation energy. Its peak is 9% above that on Hartree–Fock's levels, and its rate at kT = 3 eV is 9% above theirs."}, "in_ωB97M-V": {"dipole_moment_D": 2.6, "mean_polarisability_Å³": 12.6}, "atoms_in_ωB97X-D3(BJ)_Å": "Mg 0.000 0.000 0.000; Cl 1.704 -0.655 1.204; C -2.048 -1.622 -0.480; C -2.454 -0.345 -1.214; N -1.425 0.661 -1.049; C -1.736 1.902 -1.716; H -1.925 -1.439 0.607; H -1.103 -2.036 -0.888; H -2.791 -2.427 -0.567; H -3.433 0.000 -0.818; H -2.625 -0.586 -2.285; H -1.862 1.773 -2.812; H -2.674 2.361 -1.339; H -0.931 2.640 -1.568", "run_times": ["ωB97X-D3(BJ) relaxations of a neutral species, with its vibrations, and its single points in four functionals and with spin–orbit coupling, and its ions at that structure, its Hartree–Fock orbitals and its dipole in small fields, in PySCF (14 atoms): 355 s on 8 vCPUs (AMD EPYC).", "ωB97X-D3(BJ) single points of a neutral and its cation, with the neutral's Hartree–Fock orbitals and G0W0 levels, in PySCF (14 atoms): 66 s on 4 vCPUs (Intel Xeon)."]}